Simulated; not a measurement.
{"series": "A molecule breaks one of a surface atom's bonds (the etchant: H₂O; the proton's relay: none; the surface: α-cristobalite SiO₂(101) with 4.9 single silanols per nm²; the site: 1; the atom's end groups at first: F; the kind of bond: one to the solid; the earlier steps' gas: HF)", "what_changes": "the number of earlier steps on that atom", "about": "These values are gathered from the members' own records, and the series may have further members that aren't given here. A pair of members is compared in the methods that have both. The methods disagree on it if two put it in opposite orders, each by more than any stated margin, and it's otherwise too close to tell if one is within that margin. Signs are counted likewise. A percentage is null where the mean size is within the margin. Agreement between methods doesn't show that they're right.", "quantities": [{"quantity": "the barrier from the lowest earlier minimum on the surface to the saddle, in eV", "methods_and_checks": ["Plane-wave PAW DFT on slabs in the DFT code, with no zero-point terms. A learned potential proposed the structures, r²SCAN+rVV10 converged them, and any other method is a single point on those. Where 17 saddles from the same search were set against experiments, mostly for small molecules on silicon and metals, r²SCAN+rVV10's energy from the gas was off by 0.38 eV on average (70% of their mean size), and too low in 16. Against seven measured activation energies of eliminations from silanes, halodisilanes and germanes in the gas, r²SCAN+rVV10 with zero-point terms was off by 0.18 eV on average (8%), and missed our mark on the changes between like reactions (0.28 eV off, or about 100% of their mean size). On those molecules ωB97M-V (7%) and CCSD(T) (5%) met our marks. The highest step of one atom's removal didn't predict the measured activation energies of eight whole etches of Si and SiO₂, and missed our mark. Three of those, all by halogens or their atoms, had a stage for which no path to a stable product was found, and the other five were off by 0.8 eV on average (about 80%). RPBE has no dispersion term, so can put a state that dispersion binds, as it does a large adsorbed molecule, far too high. The methods' agreement is therefore also counted without it. A value “on a cluster” is a hybrid's on the slab, corrected to the named method on a cluster that is cut from it, and so isn't independent of that hybrid's."], "members": [{"member": "0, (*O)₃SiF, bond to *O (a back bond)", "note": "Its own record lists a doubt.", "r²SCAN+rVV10": 1.7, "CCSD(T) on a cluster": 1.89, "HSE06-D3(BJ)": 1.79, "rev-vdW-DF2": 1.69, "RPBE": 1.95, "ωB97M-V": 1.77}, {"member": "1, (*O)₂SiF₂, bond to *O (a back bond)", "note": "Its own record lists a doubt.", "r²SCAN+rVV10": 1.34, "CCSD(T) on a cluster": 1.54, "HSE06-D3(BJ)": 1.44, "rev-vdW-DF2": 1.32, "RPBE": 1.51, "ωB97M-V": 1.43}, {"member": "2, (*O)SiF₃, bond to *O (a back bond)", "r²SCAN+rVV10": 1.34, "CCSD(T) on a cluster": 1.51, "HSE06-D3(BJ)": 1.36, "rev-vdW-DF2": 1.32, "RPBE": 1.41, "ωB97M-V": 1.41}], "agreement": {"margin": 0.03, "all methods but CCSD(T) on a cluster and RPBE": {"on_each_member's_sign": {"agree": 3, "disagree": 0}, "on_each_pair's_order": {"agree": 2, "disagree": 0, "too_close_to_tell": 1}}, "all methods": {"on_each_member's_sign": {"agree": 3, "disagree": 0}, "on_each_pair's_order": {"agree": 2, "disagree": 0, "too_close_to_tell": 1}}, "HSE06-D3(BJ) against r²SCAN+rVV10": {"on_each_member's_sign": {"agree": 3, "disagree": 0}, "on_each_pair's_order": {"agree": 2, "disagree": 0, "too_close_to_tell": 1}, "mean_difference": 0.07, "mean_absolute_difference_as_percent_of_the_mean_size": 4.8, "mean_absolute_difference_in_changes_between_members_as_percent_of_their_mean_size": 22.2}, "rev-vdW-DF2 against r²SCAN+rVV10": {"on_each_member's_sign": {"agree": 3, "disagree": 0}, "on_each_pair's_order": {"agree": 2, "disagree": 0, "too_close_to_tell": 1}, "mean_difference": -0.0167, "mean_absolute_difference_as_percent_of_the_mean_size": 1.1, "mean_absolute_difference_in_changes_between_members_as_percent_of_their_mean_size": 2.8}, "ωB97M-V against r²SCAN+rVV10": {"on_each_member's_sign": {"agree": 3, "disagree": 0}, "on_each_pair's_order": {"agree": 2, "disagree": 0, "too_close_to_tell": 1}, "mean_difference": 0.0767, "mean_absolute_difference_as_percent_of_the_mean_size": 5.3, "mean_absolute_difference_in_changes_between_members_as_percent_of_their_mean_size": 5.6}, "CCSD(T) on a cluster against r²SCAN+rVV10": {"on_each_member's_sign": {"agree": 3, "disagree": 0}, "on_each_pair's_order": {"agree": 2, "disagree": 0, "too_close_to_tell": 1}, "mean_difference": 0.187, "mean_absolute_difference_as_percent_of_the_mean_size": 12.8, "mean_absolute_difference_in_changes_between_members_as_percent_of_their_mean_size": 8.3}, "RPBE against r²SCAN+rVV10": {"on_each_member's_sign": {"agree": 3, "disagree": 0}, "on_each_pair's_order": {"agree": 2, "disagree": 0, "too_close_to_tell": 1}, "mean_difference": 0.163, "mean_absolute_difference_as_percent_of_the_mean_size": 11.2, "mean_absolute_difference_in_changes_between_members_as_percent_of_their_mean_size": 50.0}}}, {"quantity": "the largest rise on the whole way from the reactants to the products, any desorption included, in eV", "methods_and_checks": ["Plane-wave PAW DFT on slabs in the DFT code, with no zero-point terms. A learned potential proposed the structures, r²SCAN+rVV10 converged them, and any other method is a single point on those. Where 17 saddles from the same search were set against experiments, mostly for small molecules on silicon and metals, r²SCAN+rVV10's energy from the gas was off by 0.38 eV on average (70% of their mean size), and too low in 16. Against seven measured activation energies of eliminations from silanes, halodisilanes and germanes in the gas, r²SCAN+rVV10 with zero-point terms was off by 0.18 eV on average (8%), and missed our mark on the changes between like reactions (0.28 eV off, or about 100% of their mean size). On those molecules ωB97M-V (7%) and CCSD(T) (5%) met our marks. The highest step of one atom's removal didn't predict the measured activation energies of eight whole etches of Si and SiO₂, and missed our mark. Three of those, all by halogens or their atoms, had a stage for which no path to a stable product was found, and the other five were off by 0.8 eV on average (about 80%). RPBE has no dispersion term, so can put a state that dispersion binds, as it does a large adsorbed molecule, far too high. The methods' agreement is therefore also counted without it. A value “on a cluster” is a hybrid's on the slab, corrected to the named method on a cluster that is cut from it, and so isn't independent of that hybrid's."], "members": [{"member": "0, (*O)₃SiF, bond to *O (a back bond)", "note": "Its own record lists a doubt.", "r²SCAN+rVV10": 1.7, "CCSD(T) on a cluster": 1.89, "HSE06-D3(BJ)": 1.79, "rev-vdW-DF2": 1.69, "RPBE": 1.95, "ωB97M-V": 1.77}, {"member": "1, (*O)₂SiF₂, bond to *O (a back bond)", "note": "Its own record lists a doubt.", "r²SCAN+rVV10": 1.34, "CCSD(T) on a cluster": 1.54, "HSE06-D3(BJ)": 1.44, "rev-vdW-DF2": 1.32, "RPBE": 1.51, "ωB97M-V": 1.43}, {"member": "2, (*O)SiF₃, bond to *O (a back bond)", "r²SCAN+rVV10": 1.34, "CCSD(T) on a cluster": 1.51, "HSE06-D3(BJ)": 1.36, "rev-vdW-DF2": 1.32, "RPBE": 1.41, "ωB97M-V": 1.41}], "agreement": {"margin": 0.03, "all methods but CCSD(T) on a cluster and RPBE": {"on_each_member's_sign": {"agree": 3, "disagree": 0}, "on_each_pair's_order": {"agree": 2, "disagree": 0, "too_close_to_tell": 1}}, "all methods": {"on_each_member's_sign": {"agree": 3, "disagree": 0}, "on_each_pair's_order": {"agree": 2, "disagree": 0, "too_close_to_tell": 1}}, "HSE06-D3(BJ) against r²SCAN+rVV10": {"on_each_member's_sign": {"agree": 3, "disagree": 0}, "on_each_pair's_order": {"agree": 2, "disagree": 0, "too_close_to_tell": 1}, "mean_difference": 0.07, "mean_absolute_difference_as_percent_of_the_mean_size": 4.8, "mean_absolute_difference_in_changes_between_members_as_percent_of_their_mean_size": 22.2}, "rev-vdW-DF2 against r²SCAN+rVV10": {"on_each_member's_sign": {"agree": 3, "disagree": 0}, "on_each_pair's_order": {"agree": 2, "disagree": 0, "too_close_to_tell": 1}, "mean_difference": -0.0167, "mean_absolute_difference_as_percent_of_the_mean_size": 1.1, "mean_absolute_difference_in_changes_between_members_as_percent_of_their_mean_size": 2.8}, "ωB97M-V against r²SCAN+rVV10": {"on_each_member's_sign": {"agree": 3, "disagree": 0}, "on_each_pair's_order": {"agree": 2, "disagree": 0, "too_close_to_tell": 1}, "mean_difference": 0.0767, "mean_absolute_difference_as_percent_of_the_mean_size": 5.3, "mean_absolute_difference_in_changes_between_members_as_percent_of_their_mean_size": 5.6}, "CCSD(T) on a cluster against r²SCAN+rVV10": {"on_each_member's_sign": {"agree": 3, "disagree": 0}, "on_each_pair's_order": {"agree": 2, "disagree": 0, "too_close_to_tell": 1}, "mean_difference": 0.187, "mean_absolute_difference_as_percent_of_the_mean_size": 12.8, "mean_absolute_difference_in_changes_between_members_as_percent_of_their_mean_size": 8.3}, "RPBE against r²SCAN+rVV10": {"on_each_member's_sign": {"agree": 3, "disagree": 0}, "on_each_pair's_order": {"agree": 2, "disagree": 0, "too_close_to_tell": 1}, "mean_difference": 0.163, "mean_absolute_difference_as_percent_of_the_mean_size": 11.2, "mean_absolute_difference_in_changes_between_members_as_percent_of_their_mean_size": 50.0}}}, {"quantity": "the saddle's energy from the gas, in eV", "methods_and_checks": ["Plane-wave PAW DFT on slabs in the DFT code, with no zero-point terms. A learned potential proposed the structures, r²SCAN+rVV10 converged them, and any other method is a single point on those. Where 17 saddles from the same search were set against experiments, mostly for small molecules on silicon and metals, r²SCAN+rVV10's energy from the gas was off by 0.38 eV on average (70% of their mean size), and too low in 16. Against seven measured activation energies of eliminations from silanes, halodisilanes and germanes in the gas, r²SCAN+rVV10 with zero-point terms was off by 0.18 eV on average (8%), and missed our mark on the changes between like reactions (0.28 eV off, or about 100% of their mean size). On those molecules ωB97M-V (7%) and CCSD(T) (5%) met our marks. The highest step of one atom's removal didn't predict the measured activation energies of eight whole etches of Si and SiO₂, and missed our mark. Three of those, all by halogens or their atoms, had a stage for which no path to a stable product was found, and the other five were off by 0.8 eV on average (about 80%). RPBE has no dispersion term, so can put a state that dispersion binds, as it does a large adsorbed molecule, far too high. The methods' agreement is therefore also counted without it. A value “on a cluster” is a hybrid's on the slab, corrected to the named method on a cluster that is cut from it, and so isn't independent of that hybrid's."], "members": [{"member": "0, (*O)₃SiF, bond to *O (a back bond)", "note": "Its own record lists a doubt.", "r²SCAN+rVV10": 1.0, "CCSD(T) on a cluster": 1.26, "HSE06-D3(BJ)": 1.13, "rev-vdW-DF2": 1.05, "RPBE": 1.6, "ωB97M-V": 1.14}, {"member": "1, (*O)₂SiF₂, bond to *O (a back bond)", "note": "Its own record lists a doubt.", "r²SCAN+rVV10": 0.62, "CCSD(T) on a cluster": 0.89, "HSE06-D3(BJ)": 0.74, "rev-vdW-DF2": 0.65, "RPBE": 1.15, "ωB97M-V": 0.77}, {"member": "2, (*O)SiF₃, bond to *O (a back bond)", "r²SCAN+rVV10": 0.64, "CCSD(T) on a cluster": 0.9, "HSE06-D3(BJ)": 0.74, "rev-vdW-DF2": 0.68, "RPBE": 1.15, "ωB97M-V": 0.78}], "agreement": {"margin": 0.03, "all methods but CCSD(T) on a cluster and RPBE": {"on_each_member's_sign": {"agree": 3, "disagree": 0}, "on_each_pair's_order": {"agree": 2, "disagree": 0, "too_close_to_tell": 1}}, "all methods": {"on_each_member's_sign": {"agree": 3, "disagree": 0}, "on_each_pair's_order": {"agree": 2, "disagree": 0, "too_close_to_tell": 1}}, "HSE06-D3(BJ) against r²SCAN+rVV10": {"on_each_member's_sign": {"agree": 3, "disagree": 0}, "on_each_pair's_order": {"agree": 2, "disagree": 0, "too_close_to_tell": 1}, "mean_difference": 0.117, "mean_absolute_difference_as_percent_of_the_mean_size": 15.5, "mean_absolute_difference_in_changes_between_members_as_percent_of_their_mean_size": 7.9}, "rev-vdW-DF2 against r²SCAN+rVV10": {"on_each_member's_sign": {"agree": 3, "disagree": 0}, "on_each_pair's_order": {"agree": 2, "disagree": 0, "too_close_to_tell": 1}, "mean_difference": 0.04, "mean_absolute_difference_as_percent_of_the_mean_size": 5.3, "mean_absolute_difference_in_changes_between_members_as_percent_of_their_mean_size": 5.3}, "ωB97M-V against r²SCAN+rVV10": {"on_each_member's_sign": {"agree": 3, "disagree": 0}, "on_each_pair's_order": {"agree": 2, "disagree": 0, "too_close_to_tell": 1}, "mean_difference": 0.143, "mean_absolute_difference_as_percent_of_the_mean_size": 19.0, "mean_absolute_difference_in_changes_between_members_as_percent_of_their_mean_size": 2.6}, "CCSD(T) on a cluster against r²SCAN+rVV10": {"on_each_member's_sign": {"agree": 3, "disagree": 0}, "on_each_pair's_order": {"agree": 2, "disagree": 0, "too_close_to_tell": 1}, "mean_difference": 0.263, "mean_absolute_difference_as_percent_of_the_mean_size": 35.0, "mean_absolute_difference_in_changes_between_members_as_percent_of_their_mean_size": 2.6}, "RPBE against r²SCAN+rVV10": {"on_each_member's_sign": {"agree": 3, "disagree": 0}, "on_each_pair's_order": {"agree": 2, "disagree": 0, "too_close_to_tell": 1}, "mean_difference": 0.547, "mean_absolute_difference_as_percent_of_the_mean_size": 72.6, "mean_absolute_difference_in_changes_between_members_as_percent_of_their_mean_size": 23.7}}}, {"quantity": "the adsorption energy, in eV", "methods_and_checks": ["Plane-wave PAW DFT on slabs in the DFT code, with no zero-point terms. A learned potential proposed the structures, r²SCAN+rVV10 converged them, and any other method is a single point on those. Where 17 saddles from the same search were set against experiments, mostly for small molecules on silicon and metals, r²SCAN+rVV10's energy from the gas was off by 0.38 eV on average (70% of their mean size), and too low in 16. Against seven measured activation energies of eliminations from silanes, halodisilanes and germanes in the gas, r²SCAN+rVV10 with zero-point terms was off by 0.18 eV on average (8%), and missed our mark on the changes between like reactions (0.28 eV off, or about 100% of their mean size). On those molecules ωB97M-V (7%) and CCSD(T) (5%) met our marks. The highest step of one atom's removal didn't predict the measured activation energies of eight whole etches of Si and SiO₂, and missed our mark. Three of those, all by halogens or their atoms, had a stage for which no path to a stable product was found, and the other five were off by 0.8 eV on average (about 80%). RPBE has no dispersion term, so can put a state that dispersion binds, as it does a large adsorbed molecule, far too high. The methods' agreement is therefore also counted without it. A value “on a cluster” is a hybrid's on the slab, corrected to the named method on a cluster that is cut from it, and so isn't independent of that hybrid's."], "members": [{"member": "0, (*O)₃SiF, bond to *O (a back bond)", "note": "Its own record lists a doubt.", "CCSD(T) on a cluster": -0.63, "HSE06-D3(BJ)": -0.66, "rev-vdW-DF2": -0.64, "RPBE": -0.34, "ωB97M-V": -0.63}, {"member": "1, (*O)₂SiF₂, bond to *O (a back bond)", "note": "Its own record lists a doubt.", "CCSD(T) on a cluster": -0.65, "rev-vdW-DF2": -0.66, "RPBE": -0.36, "ωB97M-V": -0.65}, {"member": "2, (*O)SiF₃, bond to *O (a back bond)", "r²SCAN+rVV10": -0.7, "CCSD(T) on a cluster": -0.61, "HSE06-D3(BJ)": -0.62, "rev-vdW-DF2": -0.64, "RPBE": -0.26, "ωB97M-V": -0.63}]}, {"quantity": "the reaction energy, in eV", "methods_and_checks": ["Plane-wave PAW DFT on slabs in the DFT code, with no zero-point terms. A learned potential proposed the structures, r²SCAN+rVV10 converged them, and any other method is a single point on those. Where 17 saddles from the same search were set against experiments, mostly for small molecules on silicon and metals, r²SCAN+rVV10's energy from the gas was off by 0.38 eV on average (70% of their mean size), and too low in 16. Against seven measured activation energies of eliminations from silanes, halodisilanes and germanes in the gas, r²SCAN+rVV10 with zero-point terms was off by 0.18 eV on average (8%), and missed our mark on the changes between like reactions (0.28 eV off, or about 100% of their mean size). On those molecules ωB97M-V (7%) and CCSD(T) (5%) met our marks. The highest step of one atom's removal didn't predict the measured activation energies of eight whole etches of Si and SiO₂, and missed our mark. Three of those, all by halogens or their atoms, had a stage for which no path to a stable product was found, and the other five were off by 0.8 eV on average (about 80%). RPBE has no dispersion term, so can put a state that dispersion binds, as it does a large adsorbed molecule, far too high. The methods' agreement is therefore also counted without it. A value “on a cluster” is a hybrid's on the slab, corrected to the named method on a cluster that is cut from it, and so isn't independent of that hybrid's."], "members": [{"member": "0, (*O)₃SiF, bond to *O (a back bond)", "note": "Its own record lists a doubt. It's to the lowest product found, which is at another bond or site than the path. The path's own is +0.41 eV in r²SCAN+rVV10.", "r²SCAN+rVV10": -0.19, "CCSD(T) on a cluster": -0.09, "HSE06-D3(BJ)": -0.07, "rev-vdW-DF2": -0.11, "RPBE": 0.29, "ωB97M-V": -0.15}, {"member": "1, (*O)₂SiF₂, bond to *O (a back bond)", "note": "Its own record lists a doubt. It's to the lowest product found, which is at another bond or site than the path. The path's own is -0.24 eV in r²SCAN+rVV10.", "r²SCAN+rVV10": -0.31, "CCSD(T) on a cluster": -0.22, "HSE06-D3(BJ)": -0.24, "rev-vdW-DF2": -0.26, "RPBE": -0.04, "ωB97M-V": -0.25}, {"member": "2, (*O)SiF₃, bond to *O (a back bond)", "r²SCAN+rVV10": 0.18, "CCSD(T) on a cluster": 0.24, "HSE06-D3(BJ)": 0.23, "rev-vdW-DF2": 0.12, "RPBE": -0.14, "ωB97M-V": 0.21}], "agreement": {"margin": 0.03, "all methods but CCSD(T) on a cluster and RPBE": {"on_each_member's_sign": {"agree": 3, "disagree": 0}, "on_each_pair's_order": {"agree": 3, "disagree": 0}}, "all methods": {"on_each_member's_sign": {"agree": 1, "disagree": 2}, "on_each_pair's_order": {"agree": 1, "disagree": 2}}, "HSE06-D3(BJ) against r²SCAN+rVV10": {"on_each_member's_sign": {"agree": 3, "disagree": 0}, "on_each_pair's_order": {"agree": 3, "disagree": 0}, "mean_difference": 0.08, "mean_absolute_difference_as_percent_of_the_mean_size": 35.3, "mean_absolute_difference_in_changes_between_members_as_percent_of_their_mean_size": 14.3}, "rev-vdW-DF2 against r²SCAN+rVV10": {"on_each_member's_sign": {"agree": 3, "disagree": 0}, "on_each_pair's_order": {"agree": 3, "disagree": 0}, "mean_difference": 0.0233, "mean_absolute_difference_as_percent_of_the_mean_size": 27.9, "mean_absolute_difference_in_changes_between_members_as_percent_of_their_mean_size": 28.6}, "ωB97M-V against r²SCAN+rVV10": {"on_each_member's_sign": {"agree": 3, "disagree": 0}, "on_each_pair's_order": {"agree": 3, "disagree": 0}, "mean_difference": 0.0433, "mean_absolute_difference_as_percent_of_the_mean_size": 19.1, "mean_absolute_difference_in_changes_between_members_as_percent_of_their_mean_size": 6.1}, "CCSD(T) on a cluster against r²SCAN+rVV10": {"on_each_member's_sign": {"agree": 3, "disagree": 0}, "on_each_pair's_order": {"agree": 3, "disagree": 0}, "mean_difference": 0.0833, "mean_absolute_difference_as_percent_of_the_mean_size": 36.8, "mean_absolute_difference_in_changes_between_members_as_percent_of_their_mean_size": 8.2}, "RPBE against r²SCAN+rVV10": {"on_each_member's_sign": {"agree": 1, "disagree": 2}, "on_each_pair's_order": {"agree": 1, "disagree": 2}, "mean_difference": 0.143, "mean_absolute_difference_as_percent_of_the_mean_size": 157.4, "mean_absolute_difference_in_changes_between_members_as_percent_of_their_mean_size": 163.3}}}]}